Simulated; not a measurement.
{"formula": "Ba2Ni2Cu", "space_group": "R-3m", "property": "magnetic ground state among collinear orders", "method": {"name": "r²SCAN+rVV10", "program": "dft", "known_error": "On metals of V to Ni other than oxides and halides in our tests, it told rightly whether a magnet has a net moment or is an antiferromagnet in 82 of 96, made strong magnets' net moments 14% too large on average, and gave moments to 13 of 22 that have no magnetic order. Its competing phases and elements may have used any of our builds. Put on one zero, their energies agreed within 0.13 meV per atom in nine of ten, but about one magnetic run in fifty ended in another state."}, "caution": "Some of these results are doubtful; see the notes after them.", "structure": {"cell": {"a": 4.189, "c": 27.378}, "sites": [["Ba", "6c", 0, 0, 0.4236], ["Ni", "6c", 0, 0, 0.3239], ["Cu", "3a", 0, 0, 0]], "relaxed_in": "r²SCAN+rVV10", "starting_structure": "a calculated one from the Alexandria database"}, "values": {"magnetic_order": "none", "kind_of_order_is_decided_in_this_method": true, "net_moment_μB_per_formula_unit": 0.0, "list_of_orders": [{"order": "another order", "energy_meV_per_magnetic_atom": -14.3}, {"order": "no moments", "energy_meV_per_magnetic_atom": 0}]}, "ground_state": {"method": "r²SCAN+rVV10", "program": "dft", "energy_above_hull_meV_per_atom": 3}, "notes_on_the_results": {"notes": ["By their coarse meshes of k-points, the list's energies can be several meV off.", "No moments are counted, by the atomic spheres and the net moment, but the run that gives the ground state's energy is spin-polarised, which the real crystal may not be. Its spin density's absolute value adds up to 0.13 μB per atom. Other results here may be for a state without spin.", "This is the lowest state found from seven collinear starts. The list's distances and energies, per Ni, are from rougher runs with fewer k-points, on the structure relaxed from parallel spins. With the full k-points, and relaxed only where that promised a gain, none of them keeps its moments."]}}